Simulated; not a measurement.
{"formula": "Ca5Au2Ga2", "space_group": "Cmce", "property": "orbital make-up of the electronic states", "method": {"name": "r²SCAN, with Löwdin's projections of the states", "program": "our DFT code", "known_error": "In our tests on 61 crystals, our DFT code and VASP agreed within 0.05 eV on a centre and 1 point on a share nine times in ten, but another choice of orbitals often changes a share by 10 to 60% of itself, and typically moves a centre by 0.1 eV, or by 0.3 for an early metal's d and 0.7 for a metal's p."}, "notes": ["Our DFT code projects the states on free atoms' orbitals, made orthogonal by Löwdin's method, and our own script averages over energy, so counts and shares are approximate.", "A shell's centre is the mean energy of the middle 80% of its filled states, over all its element's atoms, and its marks are the means around their 10% and 90% points. Its count includes its share of the bonds, so a formally empty shell has one too.", "Energies are from the Fermi level, and states are counted down to −12 eV, or −17 for Ga 4s and Ga 4p. A shell may have gaps between its marks, so its centre is a mean and needn't be a level. Weight in a distant band can pull a mark far out, and the centre too.", "Densities of states are of both spins, and are converged to about 5%, except beside narrow peaks and in dips. Those at the Fermi level are averaged over about 0.1 eV, so beside a steep edge they take in its tail.", "The rest of the states lies in shells that aren't named, such as most elements' outer s, or in no orbital, as between the atoms. Most metals' empty p shells aren't projected on, so their neighbours' counts and shares take in part of that weight.", "The empty d shell of Ca is projected on for the shares, and not for the counts.", "The d shell of Ca is wide enough to take in part of the neighbours' states, so its weight at the Fermi level can be too high.", "These states are calculated without spin–orbit coupling, which would split Au 5d."], "values": {"filled_shells": {"Au 5d": {"electrons_per_atom": 9.9, "centre_eV": -4.75, "lower_mark_eV": -4.9, "upper_mark_eV": -4.5}, "Ga 4s": {"electrons_per_atom": 1.5, "centre_eV": -5.9, "lower_mark_eV": -7.5, "upper_mark_eV": -3.0}, "Ga 4p": {"electrons_per_atom": 3.1, "centre_eV": -1.37, "lower_mark_eV": -4.1, "upper_mark_eV": -0.2}}, "states_at_the_fermi_level_per_eV_per_atom": 0.66, "mean_states_per_eV_per_atom_in_ranges_from_the_fermi_level": {"−1.5 to 0 eV": 0.48, "−0.3 to 0 eV": 0.66, "0 to 0.3 eV": 0.73, "0 to 1.5 eV": 0.64}, "shares_at_the_fermi_level_percent": {"Ca 3d": 43, "Ga 4p": 28, "Ga 4s": 1, "Au 5d": 1, "the rest": 27}, "states_at_the_fermi_level_per_eV_per_atom_of_its_element": {"Ca 3d": 0.52, "Au 5d": 0.03, "Ga 4s": 0.04, "Ga 4p": 0.83}}, "structure": {"cell": {"a": 15.504, "b": 7.823, "c": 8.031}, "sites": [["Ca", "4a", 0, 0, 0], ["Ca", "16g", 0.1402, 0.1741, 0.3304], ["Au", "8d", 0.2007, 0, 0], ["Ga", "8f", 0, 0.1106, 0.6145]], "relaxed_in": "r²SCAN", "starting_structure": "a calculated one from the Alexandria database"}, "ground_state": {"method": "r²SCAN", "program": "our DFT code", "energy_above_hull_meV_per_atom": 61, "magnetic_order": "none"}, "notes_on_the_results": {"notes": ["Within 1.5 eV of the Fermi level the density of states, per eV and atom and averaged over about 0.1 eV, is highest (0.83) at +0.55 eV. Within 1.5 eV of the Fermi level it is lowest (0.22) at −1.30 eV."]}, "run_times": {"this_property": ["Our DFT code, r²SCAN single point with density of states, 2 runs (18 atoms, 5×5×5 k-mesh, 800-point k-mesh for the density of states): 93 s to 2.3 min each on 16 vCPUs (Intel Xeon).", "Of these, the runs added for the analysis of the shells (methods run: r²SCAN) used 36 vCPU-minutes.", "Of these, the runs added for the analysis of the Fermi level (methods run: r²SCAN) used 25 vCPU-minutes.", "A calculation may also rest on runs that weren't added for it."]}}